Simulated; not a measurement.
{"material": "amorphous SiO₂/largely crystalline HfO₂ with an oxide layer of Ba, at 3.6×10¹⁴ cations/cm²", "family": "thinner and thicker dipole layers between amorphous silica and largely crystalline hafnia", "design": {"dopant": "Ba", "codopant": null, "share": 50, "cations": 4}, "added_cations_1e14_per_cm2": {"Ba": 3.63}, "method": "Learned potentials made this structure. NEP89 quenched the two films, and PET-MAD relaxed them, and then, with every mass set to 25 u, melted the middle of the stack at 5000 K, held it at 3200 K for 4.5 ps, cooled it to 1400 K in 9 ps and then to 100 K, and relaxed it. r²SCAN at 500 eV (PAW, Γ point, dipole correction) then relaxed it for up to 12 steps, towards 0.12 eV/Å. Atoms tagged 0 stayed where the potentials put them, and those tagged 2 moved as one body. The undoped stacks' and crystalline oxides' values were calculated beforehand in the DFT code, with the same PAW files. A threshold shift is the vacuum step of a blank, which is the same stack with a layer of HfO₂, less this stack's. The blank's layer has as many cations as this one. What HSE06 adds to the blank is taken from a blank with eight. No cell was tested for whether bonds still join the silica to the hafnia.", "check_against_measurements": "At this dose the method failed its check. With La, Al and Y, mean shifts from the blank were 0.165 V off, where predicting no shift gives 0.166, though the three came out in the measured order. From the stack with no layer, which wasn't the check's zero, they were 0.05 V off. The measured values were interpolated or scaled from other doses, and the other elements and quantities are unchecked at this one. No measured shift was compared for Ba.", "limits": "There is no silicon channel, gate metal or fixed charge, and the layer was put at the interface by hand. The potentials have no explicit long-range electrostatics. PET-MAD's energies favour large dipoles more than r²SCAN's do, so it probably exaggerates differences between layers. The slab's free faces can set its gap. The melt's height is fixed by an assumed volume for each oxide, which the added thickness mostly repeats.", "note": "This is one small glass. Its step scatters from glass to glass by 0.6 to 1.2 V, depending on the layer, so only the mean of many is a prediction. A state's shares are as the DFT code divides it among the atoms, and another division would give other shares.", "zero_of_the_shifts": "The blank only adds HfO₂ to HfO₂, which should shift nothing, yet its vacuum step lies 0.21 ± 0.05 V from that of the stack with no layer, for an unknown cause. So the zero of these shifts is unsure by about that much, and those from the blank were mostly more negative than the measured ones.", "threshold_shift_of_all_cells_V": {"mean": -0.871, "standard_error": 0.087, "cells": 127, "mean_from_the_stack_with_no_layer": -0.658}, "r2SCAN": {"vacuum_step_hafnia_less_silica_eV": -0.939, "slab_gap_eV": 4.267, "highest_filled_state_shares": {"O": 0.95, "Si": 0.0, "Hf": 0.04, "Ba": 0.01}, "lowest_empty_state_shares": {"O": 0.61, "Si": 0.09, "Hf": 0.13, "Ba": 0.18}, "threshold_shift_V": -0.121, "largest_force_left_eV_per_angstrom": 0.116, "dopants": {"Ba": {"effective_coordination_number": 5.25, "oxygen_bond_angstrom": 2.716, "share_of_its_oxygens_on_Si": 0.6, "share_of_its_oxygens_on_Hf": 0.65}}, "Si_O_Si_bridges": 43, "oxygens_on_one_Si": 10, "O_O_bonds": 0}, "structure_from_the_learned_potentials": {"cell_angstrom": [10.5, 10.5, 28.0], "elements": "O O Si O O O O Si Si O O Si O O O Si O O Si Si Si O O Si O O O Si O O Si Si O O O O O Si Si O O O Si Si O O Si O O Si O O O O O O O O O Si O Si Si O O O O Si Si O O Si Hf O O O Hf Hf O O O Hf O Hf O Hf Hf O O Hf Hf O O O O Hf O O O O Hf Hf O Hf Hf O O O O O O O O O Hf Hf Hf Hf O O O O O Hf O O Hf O O O O Hf O O O Hf Hf O O O Hf O O O Ba Ba Ba O O Ba O O", "tags": "10001011101011000110110111110011001110110101000100010101111001010000100011221212111121222222212221121212211211221112122212211111111212221122122111111111", "positions_angstrom": [[8.961, 1.839, 11.185], [0.514, 7.755, 8.007], [7.578, 5.099, 6.046], [5.448, 2.96, 7.4], [0.009, 10.088, 10.705], [6.96, 9.418, 5.828], [8.394, 7.269, 10.932], [8.429, 3.163, 12.029], [3.384, 0.071, 9.462], [1.35, 4.02, 5.461], [10.448, 8.735, 18.289], [0.034, 3.964, 6.446], [0.869, 2.05, 10.332], [1.218, 9.493, 12.924], [3.249, 5.728, 5.691], [6.077, 6.374, 8.299], [7.47, 6.648, 5.472], [10.233, 5.941, 9.968], [10.1, 1.13, 10.139], [3.808, 7.034, 6.456], [4.08, 4.223, 11.261], [5.143, 5.268, 11.986], [5.039, 7.69, 5.627], [5.632, 1.849, 12.257], [2.666, 5.09, 11.457], [7.27, 9.555, 10.424], [4.208, 2.86, 12.153], [5.397, 6.685, 11.203], [6.71, 7.757, 7.732], [0.316, 5.029, 7.637], [6.194, 0.016, 9.704], [10.24, 0.577, 15.683], [4.504, 6.445, 7.83], [2.979, 3.756, 7.532], [6.873, 2.913, 12.476], [2.656, 10.416, 10.935], [8.435, 4.528, 11.134], [4.164, 3.02, 8.357], [9.249, 5.936, 11.232], [8.277, 9.055, 12.878], [4.05, 3.232, 5.209], [2.12, 6.143, 9.145], [5.555, 2.891, 5.793], [7.568, 8.474, 11.58], [9.461, 0.794, 8.64], [3.743, 1.508, 8.765], [9.966, 0.881, 7.11], [4.773, 9.751, 9.584], [0.534, 10.145, 6.797], [2.902, 4.169, 5.941], [2.411, 9.718, 8.537], [6.198, 6.274, 9.88], [6.595, 4.036, 5.281], [5.882, 1.252, 10.745], [0.008, 2.388, 6.833], [0.724, 0.581, 18.154], [6.16, 7.765, 12.121], [3.956, 7.254, 10.798], [1.528, 7.822, 11.034], [0.559, 6.25, 8.648], [9.084, 4.483, 5.88], [1.384, 9.439, 11.322], [1.488, 8.949, 7.451], [4.42, 3.894, 9.724], [8.576, 0.774, 6.3], [6.12, 1.372, 5.618], [6.996, 5.216, 7.581], [7.029, 0.372, 6.554], [2.505, 6.577, 10.632], [2.605, 8.134, 6.565], [6.599, 0.377, 8.179], [6.583, 7.89, 6.108], [9.364, 5.497, 14.595], [2.835, 9.058, 19.148], [6.479, 5.531, 22.783], [1.56, 0.283, 20.977], [4.472, 3.659, 18.513], [2.671, 9.03, 21.259], [0.605, 5.214, 15.579], [9.336, 3.782, 20.779], [8.465, 4.08, 16.896], [1.534, 5.338, 17.382], [9.245, 3.471, 13.418], [9.344, 3.88, 18.644], [4.036, 2.033, 22.748], [1.695, 9.184, 17.481], [0.084, 0.28, 22.364], [4.09, 0.284, 20.783], [9.285, 2.033, 22.739], [2.674, 2.033, 21.268], [7.92, 5.53, 21.256], [9.283, 5.536, 22.735], [6.48, 9.026, 22.784], [2.454, 7.287, 17.13], [1.227, 2.031, 22.791], [5.335, 0.278, 22.368], [4.087, 3.78, 20.784], [8.1, 9.142, 19.176], [8.948, 0.587, 16.692], [6.806, 3.779, 20.976], [4.252, 7.152, 18.388], [5.334, 7.278, 22.362], [0.674, 3.458, 18.029], [5.334, 3.779, 22.369], [7.922, 2.03, 21.261], [5.229, 8.967, 18.156], [2.895, 5.481, 19.021], [1.557, 3.781, 20.978], [3.096, 0.256, 17.066], [5.431, 1.846, 18.484], [9.334, 7.28, 20.772], [6.807, 0.28, 20.974], [10.455, 5.847, 18.431], [7.346, 5.482, 15.022], [6.874, 5.428, 17.173], [0.082, 3.781, 22.367], [4.378, 0.191, 18.69], [2.67, 5.533, 21.262], [1.226, 5.534, 22.785], [9.338, 0.285, 20.777], [8.042, 5.462, 19.127], [4.085, 7.278, 20.778], [6.479, 2.027, 22.788], [1.922, 2.021, 17.365], [5.63, 3.845, 16.735], [8.525, 2.029, 19.092], [9.323, 0.183, 18.68], [5.447, 5.485, 18.76], [9.404, 7.479, 14.92], [5.143, 6.679, 16.538], [2.966, 2.074, 19.123], [0.082, 7.28, 22.359], [0.552, 9.636, 15.704], [1.553, 7.281, 20.967], [4.037, 9.029, 22.734], [7.92, 9.03, 21.254], [10.022, 8.998, 13.869], [0.787, 1.802, 15.634], [6.804, 7.28, 20.966], [1.228, 9.028, 22.784], [9.076, 7.337, 18.676], [9.286, 9.032, 22.729], [4.035, 5.534, 22.739], [3.014, 3.773, 16.931], [6.647, 8.47, 15.442], [4.428, 4.947, 14.837], [7.289, 2.285, 15.322], [9.518, 0.439, 14.227], [7.841, 7.227, 17.176], [1.172, 2.174, 12.817], [5.537, 0.984, 13.562], [9.909, 6.073, 12.696]]}, "structure_after_r2SCAN": {"cell_angstrom": [10.5, 10.5, 28.0], "elements": "O O Si O O O O Si Si O O Si O O O Si O O Si Si Si O O Si O O O Si O O Si Si O O O O O Si Si O O O Si Si O O Si O O Si O O O O O O O O O Si O Si Si O O O O Si Si O O Si Hf O O O Hf Hf O O O Hf O Hf O Hf Hf O O Hf Hf O O O O Hf O O O O Hf Hf O Hf Hf O O O O O O O O O Hf Hf Hf Hf O O O O O Hf O O Hf O O O O Hf O O O Hf Hf O O O Hf O O O Ba Ba Ba O O Ba O O", "tags": "10001011101011000110110111110011001110110101000100010101111001010000100011221212111121222222212221121212211211221112122212211111111212221122122111111111", "positions_angstrom": [[8.959, 1.949, 11.125], [0.514, 7.755, 8.007], [7.578, 5.099, 6.046], [5.448, 2.96, 7.4], [0.025, 10.166, 10.786], [6.96, 9.418, 5.828], [8.419, 7.328, 11.037], [8.369, 3.224, 12.001], [3.401, 0.069, 9.449], [1.35, 4.02, 5.461], [10.632, 9.2, 17.989], [0.034, 3.964, 6.446], [0.871, 2.109, 10.216], [1.369, 9.286, 12.876], [3.249, 5.728, 5.691], [6.077, 6.374, 8.299], [7.47, 6.648, 5.472], [10.147, 5.959, 9.895], [10.1, 1.181, 10.134], [3.808, 7.034, 6.456], [4.128, 4.241, 11.237], [5.195, 5.292, 11.928], [5.039, 7.69, 5.627], [5.614, 1.84, 12.224], [2.706, 5.112, 11.445], [7.282, 9.588, 10.462], [4.22, 2.882, 12.13], [5.428, 6.728, 11.173], [6.71, 7.757, 7.732], [0.316, 5.029, 7.637], [6.199, 0.012, 9.703], [10.369, 0.977, 15.254], [4.504, 6.445, 7.83], [2.979, 3.756, 7.532], [6.827, 2.924, 12.442], [2.687, 10.443, 10.916], [8.349, 4.588, 11.105], [4.164, 3.02, 8.357], [9.236, 5.95, 11.207], [8.246, 9.123, 12.963], [4.05, 3.232, 5.209], [2.115, 6.082, 9.132], [5.555, 2.891, 5.793], [7.571, 8.532, 11.65], [9.461, 0.794, 8.64], [3.743, 1.508, 8.765], [9.966, 0.881, 7.11], [4.786, 9.736, 9.559], [0.534, 10.145, 6.797], [2.902, 4.169, 5.941], [2.411, 9.718, 8.537], [6.249, 6.323, 9.87], [6.595, 4.036, 5.281], [5.856, 1.265, 10.708], [0.008, 2.388, 6.833], [0.911, 1.036, 17.825], [6.131, 7.826, 12.114], [3.97, 7.26, 10.773], [1.538, 7.869, 10.844], [0.559, 6.25, 8.648], [9.084, 4.483, 5.88], [1.425, 9.462, 11.283], [1.488, 8.949, 7.451], [4.447, 3.915, 9.7], [8.576, 0.774, 6.3], [6.12, 1.372, 5.618], [6.996, 5.216, 7.581], [7.029, 0.372, 6.554], [2.517, 6.598, 10.587], [2.605, 8.134, 6.565], [6.599, 0.377, 8.179], [6.583, 7.89, 6.108], [9.49, 5.653, 14.518], [3.042, 9.489, 18.757], [6.682, 5.993, 22.376], [1.763, 0.745, 20.57], [4.645, 4.146, 18.135], [2.874, 9.492, 20.852], [0.923, 5.34, 15.225], [9.54, 4.243, 20.372], [8.735, 4.62, 16.409], [1.703, 5.773, 17.012], [9.149, 3.57, 13.392], [9.515, 4.355, 18.236], [4.24, 2.495, 22.34], [1.851, 9.626, 17.126], [0.288, 0.742, 21.957], [4.293, 0.746, 20.376], [9.489, 2.494, 22.331], [2.877, 2.495, 20.861], [8.124, 5.992, 20.848], [9.487, 5.998, 22.327], [6.684, 9.488, 22.376], [2.596, 7.729, 16.753], [1.431, 2.493, 22.384], [5.539, 0.739, 21.961], [4.291, 4.242, 20.377], [8.267, 9.614, 18.778], [9.108, 1.022, 16.297], [7.01, 4.24, 20.569], [4.393, 7.634, 18.04], [5.537, 7.74, 21.954], [0.861, 3.901, 17.736], [5.538, 4.241, 21.962], [8.126, 2.492, 20.854], [5.388, 9.465, 17.713], [3.082, 5.917, 18.635], [1.76, 4.243, 20.571], [3.235, 0.704, 16.673], [5.62, 2.287, 17.964], [9.538, 7.742, 20.365], [7.01, 0.741, 20.567], [10.586, 6.31, 17.962], [7.447, 5.958, 14.691], [7.016, 5.997, 16.748], [0.285, 4.243, 21.96], [4.539, 0.674, 18.282], [2.874, 5.994, 20.854], [1.43, 5.995, 22.378], [9.542, 0.746, 20.369], [8.206, 5.926, 18.698], [4.288, 7.74, 20.37], [6.683, 2.489, 22.38], [2.072, 2.47, 16.991], [5.783, 4.374, 16.388], [8.684, 2.507, 18.658], [9.508, 0.639, 18.292], [5.609, 5.992, 18.39], [9.854, 7.586, 14.829], [5.244, 7.169, 16.184], [3.178, 2.514, 18.725], [0.285, 7.742, 21.952], [0.647, 10.025, 15.438], [1.757, 7.743, 20.56], [4.24, 9.49, 22.327], [8.124, 9.491, 20.846], [10.136, 9.165, 13.768], [0.946, 2.177, 15.266], [7.008, 7.742, 20.559], [1.432, 9.489, 22.376], [9.217, 7.815, 18.253], [9.489, 9.493, 22.322], [4.239, 5.995, 22.332], [3.202, 4.195, 16.581], [6.448, 9.168, 15.151], [4.435, 5.488, 14.563], [7.248, 2.63, 15.296], [9.737, 0.723, 13.799], [7.937, 7.793, 16.783], [1.125, 2.824, 12.606], [5.562, 0.919, 13.497], [10.075, 5.977, 12.569]]}, "run_times": ["melt and quench of 2 cells with the learned potential PET-MAD, 64 runs (152 atoms): 2,449 to 5,325 s each on 4 vCPUs (AMD EPYC, Intel Xeon).", "r²SCAN relaxation, 127 runs (152 atoms): 85 to 1,193 s each on 16 vCPUs (AMD EPYC, Intel Xeon).", "HSE06 single point, 4 runs (152 atoms): 328 to 542 s each on 16 vCPUs (AMD EPYC)."]}